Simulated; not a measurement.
{"formula": "Ca6P2NBr3", "space_group": "C2/m", "property": "effective masses", "method": {"name": "r²SCAN+rVV10 without spin–orbit coupling or phonons, as the bare bands' conductivity masses, averaged over each edge's carriers at 300 K", "program": "The DFT code and BoltzTraP2 26.3.1", "known_error": "We have no test on bands as narrow as its holes', whose masses depend strongly on the functional, and whose real carriers often hop as small polarons, while in our tests the electrons' masses of 12 semiconductors were 8% off HSE06's."}, "notes": ["A carrier's mass is the harmonic mean over directions.", "The distance to the next band is the least at one k-point, among the states within 0.1 eV of the edge.", "Coordinates of k are in the reciprocal axes of the conventional cell.", "The remaining notes are on the crystal's structure and ground state.", "The gap in r²SCAN+rVV10 is typically 20 to 30% too narrow, by our tests."], "values": {"electron_mass_mₑ": 0.58, "electron_masses_by_direction_mₑ": {"at 13° from [10−1]": 0.5, "at 10° from [101]": 0.61, "along b": 0.65}, "electron_density_of_states_mass_mₑ": 1.3, "effective_density_of_conduction_states_at_300_K_per_cm3": 3.8e+19, "conduction_bottom_at": "zone-boundary point k = (0.5, 0.5, −0.5)", "distance_to_the_next_conduction_band_eV": 0.4, "hole_mass_mₑ": 3.8, "hole_masses_by_direction_mₑ": {"along b": 2.6, "along a": 2.7, "normal to the ab plane": 45}, "hole_density_of_states_mass_mₑ": 7.8, "effective_density_of_valence_states_at_300_K_per_cm3": 5.4e+20, "valence_top_at": "near k = (0.67, 0, −0.33)", "distance_to_the_next_valence_band_eV": 0.01}, "structure": {"cell": {"a": 6.992, "b": 12.117, "c": 7.309, "beta": 108.52}, "sites": [["Ca", "4i", 0.2377, 0, 0.8067], ["Ca", "8j", 0.2153, 0.1508, 0.1941], ["P", "4g", 0, 0.333, 0], ["N", "2a", 0, 0, 0], ["Br", "2d", 0, 0.5, 0.5], ["Br", "4h", 0, 0.1651, 0.5]], "relaxed_in": "r²SCAN+rVV10", "starting_structure": "a calculated one from the Alexandria database"}, "ground_state": {"method": "r²SCAN+rVV10", "program": "dft", "energy_above_hull_meV_per_atom": 28, "magnetic_order": "none"}, "run_times": {"this_property": ["r²SCAN+rVV10 single point with band energies, 6 runs (12 atoms, 36 k-points): from 5 s (bands at 63 k-points) to 30 s (bands at 285 k-points) on 16 vCPUs, summing to 76 s.", "r²SCAN+rVV10 single point with band energies (12 atoms, 36 k-points, bands at 1 k-point): 10 s on 4 vCPUs (Intel Xeon).", "BoltzTraP2, band interpolation and Boltzmann transport (12 atoms, 6 bands, 606 irreducible k-points): 26 s on 4 vCPUs (AMD EPYC).", "Together these used 23 vCPU-minutes."]}}